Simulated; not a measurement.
{"formula": "CsAgFe2Br8", "space_group": "P-3", "property": "magnetic ground state among collinear orders", "method": {"name": "r²SCAN+U+rVV10 (U = 2.5 eV on Fe)", "program": "dft", "known_error": "On oxides and halides with a U in our tests, it told rightly whether a magnet has a net moment or is an antiferromagnet in 158 of 184, missed measured ordered moments by 0.3 μB on average, and gave an order to 10 of 11 that really have none. Its competing phases and elements may have used any of our builds. Put on one zero, their energies agreed within 0.13 meV per atom in nine of ten, but about one magnetic run in fifty ended in another state."}, "notes": ["The moments are spins alone, and a site's is that within a sphere whose radius is about 0.4 of its atom's shortest bond.", "A label such as Br1 counts that element's sites, in the structure's order.", "In our tests on five chlorides and bromides, the gap in r²SCAN with a U was up to 1.5 eV too narrow."], "caution": "Some of these results are doubtful; see the notes after them.", "values": {"magnetic_order": "antiferromagnetic", "kind_of_order_is_decided_in_this_method": true, "net_moment_μB_per_formula_unit": 0.0, "site_moments_μB": {"Fe": [3.87, -3.87], "Br1": [0.14, -0.14], "Br2": [0.12, -0.12]}, "list_of_orders": [{"order": "the ground state's order (spins opposed in 1/3 of the Fe–Fe pairs at 6.13 Å and 2/3 at 6.23 Å)", "energy_meV_per_magnetic_atom": -10.6}, {"order": "spins opposed in 2/3 of the Fe–Fe pairs at 6.13 Å and 2/3 at 6.23 Å", "energy_meV_per_magnetic_atom": -10.3}, {"order": "spins opposed in 1/3 of the Fe–Fe pairs at 6.13 Å and 1/3 at 6.23 Å", "energy_meV_per_magnetic_atom": -9.8}, {"order": "spins opposed in 2/3 of the Fe–Fe pairs at 6.13 Å and 1/3 at 6.23 Å", "energy_meV_per_magnetic_atom": -9.7}, {"order": "spins opposed in all of the Fe–Fe pairs at 6.13 Å and all at 6.23 Å", "energy_meV_per_magnetic_atom": -7.6}, {"order": "parallel spins", "energy_meV_per_magnetic_atom": 0}]}, "structure": {"cell": {"a": 6.727, "c": 9.605}, "sites": [["Cs", "1a", 0, 0, 0], ["Ag", "1b", 0, 0, 0.5], ["Fe", "2d", "1/3", "2/3", 0.2532], ["Br", "2d", "1/3", "2/3", 0.0084], ["Br", "6g", -0.0054, 0.3356, 0.3262]], "relaxed_in": "r²SCAN+U+rVV10 (U = 2.5 eV on Fe)", "starting_structure": "a calculated one from the Alexandria database"}, "ground_state": {"method": "r²SCAN+U+rVV10", "program": "dft", "energy_above_hull_meV_per_atom": 3}, "notes_on_the_results": {"notes": ["By their coarse meshes of k-points, the list's energies can be several meV off.", "Spins are opposed in 1/3 of the Fe–Fe pairs at 6.13 Å and in 2/3 at 6.23 Å. With its spins parallel, the net moment is 10.00 μB per formula unit, which counts the spin outside the spheres too.", "This is the lowest state found from nine collinear starts. The list's distances and energies, per Fe, are from rougher runs with fewer k-points, on the structure relaxed from parallel spins. With the full k-points, and relaxed only where that promised a gain, this state lies 10.2 meV per Fe below parallel spins. Relaxing this order promised next to no gain, so its structure is the one to which the parallel start relaxed. The list leaves out further states, from −5.4 up."]}}